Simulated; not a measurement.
{"material": "amorphous AlLuO₃ on SiGe", "family": "amorphous insulators on silicon, germanium and other cubic channels", "design": {"channel": "SiGe", "host": "Lu", "guest": "Al", "share": 0.5, "nitrogen": 0}, "what": "one periodic stack of amorphous AlLuO₃ and SiGe(001), with two interfaces", "formula": "Al26Lu26Ge44O94Si44", "method": "A stack is periodic, with two abrupt interfaces on SiGe(001), and has no native oxide, interlayer, hydrogen or fixed charge. The insulator has just enough extra anions to take the electrons of the faces' cut bonds. The channel is an unstrained, ordered cell of eight atoms, and not a random alloy. The insulator was melted and quenched between the faces by the learned potential PET-MAD, with every mass set to 25 u, under restraints that keep the channel whole, its back bonds free of anions, the anions apart and the film unpolarised. Then r²SCAN relaxed it for up to about eight steps at one k-point, with the channel's inner planes held, and lined up the two sides by the potentials at their atoms. The insulator's edges are medians over 6 cells of the glass alone, which PET-MAD quenched and r²SCAN relaxed. They are from PBE0 with 1/ε∞ of exact exchange, in one snapshot of PET-MAD's zero-point and 300 K vibrations. The channel's edges are HSE06's at r²SCAN's lattice, with the valence edge raised as spin–orbit coupling raises r²SCAN's. The code is our DFT code, but for the channel's lattice and spin–orbit shift and the glass's ε∞, which are VASP's.", "check_against_measurements": {"summary": "This method failed its check, against internal photoemission from one group on 12 channels and photoemission from seven groups on silicon. Between channels, a change in the insulator's conduction edge over the channel's valence edge was 0.68 eV off (root mean square), where 0.5 was allowed and predicting no change gives 0.70. A change of insulator was 0.69 eV off for electrons, against 0.64, and 0.87 for holes, against 0.92. Without silica, both were about twice as far off as predicting no change. Against internal photoemission, the conduction edges of insulators other than silica lay 0.5 eV too low on silicon, on average, and 0.5 eV too high on germanium. Barriers for holes were 0.7 eV too high on average, and Al₂O₃'s and HfO₂'s on silicon 0.9 to 2.3 eV too high. Nine of the alloy channels weren't compared, SiGe among them. The channel's gap, which the barrier for electrons subtracts, is unchecked, as are the density, the permittivity and the bonds.", "properties": {}}, "caveats": ["The potential feels no long-range field, and it sets where the ions near the interface end up, and so the interface's dipole. Melting eight pairs again in r²SCAN moved their mean barriers by up to 0.7 eV, and the standard errors leave that out.", "A stack has a gap if r²SCAN gives it over 0.3 eV at its one k-point. The others are averaged in, and the mean is unsound if they are the majority.", "By our own rule, a cell is partly crystallised if its cations' strongest Bragg peak is over half a perfect crystal's. Glassy ones have 0.15 to 0.4 of it, and some lie between.", "The hybrid's gaps of these glasses can miss those of real films by about 2 eV either way. Silica's is 9.9 eV against a measured 8.9 (Afanas'ev and Stesmans, 2000)."], "this_stack": {"electron_barrier_ev": 2.738, "hole_barrier_ev": 2.778, "r2scan_gap_at_one_k_point_ev": 0.062}, "mean_of_all_stacks": {"electron_barrier_ev": 2.439, "hole_barrier_ev": 3.077, "percent_with_a_gap": 90.0}, "partly_crystallised": false, "strongest_bragg_peak_of_the_cations": 0.208, "mean_atom_of_the_channel_faces": {"bonds_to_insulator_anions": 1.875, "bonds_to_insulator_cations": 0.0, "bonds_along_the_face": 0.0, "share_with_under_four_bonds": 0.125}, "largest_force_left_ev_angstrom": 0.364, "quench_ps": 13.8, "structure_from_learned_potential": {"lattice_angstrom": [[11.106, 0.0, 0.0], [0.0, 11.106, 0.0], [0.0, 0.0, 31.672]], "sites_fractional": [["Si", 0.0104, 0.0099, 0.4375], ["Ge", 0.2164, 0.248, 0.439], ["Si", 0.0045, 0.5165, 0.4341], ["Ge", 0.2248, 0.7189, 0.4271], ["Si", 0.5061, 0.0199, 0.4444], ["Ge", 0.7321, 0.2154, 0.4449], ["Si", 0.513, 0.5241, 0.4464], ["Ge", 0.7243, 0.7377, 0.4442], ["Si", 0.1057, 0.3752, 0.3912], ["Ge", 0.3751, 0.133, 0.3991], ["Si", 0.1125, 0.8738, 0.3925], ["Ge", 0.3837, 0.6106, 0.3921], ["Si", 0.6175, 0.3729, 0.4032], ["Ge", 0.8687, 0.1154, 0.3947], ["Si", 0.6069, 0.8746, 0.3991], ["Ge", 0.8689, 0.6349, 0.3955], ["Si", 0.9928, 0.2422, 0.35], ["Ge", 0.249, 0.0025, 0.3528], ["Si", 0.9963, 0.7486, 0.3496], ["Ge", 0.2439, 0.4934, 0.3498], ["Si", 0.5028, 0.2526, 0.3538], ["Ge", 0.7384, 0.9918, 0.3521], ["Si", 0.5, 0.7486, 0.3512], ["Ge", 0.7432, 0.4965, 0.3543], ["Si", 0.1223, 0.125, 0.3068], ["Ge", 0.3778, 0.375, 0.3068], ["Si", 0.1223, 0.625, 0.3068], ["Ge", 0.3778, 0.875, 0.3068], ["Si", 0.6223, 0.125, 0.3068], ["Ge", 0.8778, 0.375, 0.3068], ["Si", 0.6223, 0.625, 0.3068], ["Ge", 0.8778, 0.875, 0.3068], ["Si", 0.0027, 0.0, 0.263], ["Ge", 0.2472, 0.25, 0.263], ["Si", 0.0027, 0.5, 0.263], ["Ge", 0.2472, 0.75, 0.263], ["Si", 0.5027, 0.0, 0.263], ["Ge", 0.7472, 0.25, 0.263], ["Si", 0.5027, 0.5, 0.263], ["Ge", 0.7472, 0.75, 0.263], ["Si", 0.1223, 0.375, 0.2192], ["Ge", 0.3778, 0.125, 0.2192], ["Si", 0.1223, 0.875, 0.2192], ["Ge", 0.3778, 0.625, 0.2192], ["Si", 0.6223, 0.375, 0.2192], ["Ge", 0.8778, 0.125, 0.2192], ["Si", 0.6223, 0.875, 0.2192], ["Ge", 0.8778, 0.625, 0.2192], ["Si", 0.0027, 0.25, 0.1753], ["Ge", 0.2472, 0.0, 0.1753], ["Si", 0.0027, 0.75, 0.1753], ["Ge", 0.2472, 0.5, 0.1753], ["Si", 0.5027, 0.25, 0.1753], ["Ge", 0.7472, 0.0, 0.1753], ["Si", 0.5027, 0.75, 0.1753], ["Ge", 0.7472, 0.5, 0.1753], ["Si", 0.1223, 0.125, 0.1315], ["Ge", 0.3778, 0.375, 0.1315], ["Si", 0.1223, 0.625, 0.1315], ["Ge", 0.3778, 0.875, 0.1315], ["Si", 0.6223, 0.125, 0.1315], ["Ge", 0.8778, 0.375, 0.1315], ["Si", 0.6223, 0.625, 0.1315], ["Ge", 0.8778, 0.875, 0.1315], ["Si", 0.0082, 0.9918, 0.0895], ["Ge", 0.2557, 0.2496, 0.0868], ["Si", 0.0157, 0.4928, 0.0898], ["Ge", 0.2557, 0.7468, 0.0863], ["Si", 0.5059, 0.9945, 0.0864], ["Ge", 0.7442, 0.2544, 0.0903], ["Si", 0.5076, 0.4987, 0.0845], ["Ge", 0.7576, 0.7417, 0.0858], ["Si", 0.1422, 0.3863, 0.0431], ["Ge", 0.3874, 0.1272, 0.0423], ["Si", 0.1293, 0.873, 0.0434], ["Ge", 0.3852, 0.6243, 0.0394], ["Si", 0.6372, 0.3754, 0.0405], ["Ge", 0.8848, 0.1305, 0.0545], ["Si", 0.6304, 0.867, 0.043], ["Ge", 0.9068, 0.6183, 0.0447], ["Si", 0.0112, 0.2484, 0.012], ["Ge", 0.2179, 0.0379, 0.0017], ["Si", 0.0573, 0.7126, 0.999], ["Ge", 0.2318, 0.5398, 0.9903], ["Si", 0.5381, 0.2273, 0.9989], ["Ge", 0.7507, 0.0229, 0.0093], ["Si", 0.5095, 0.7514, 0.9953], ["Ge", 0.8171, 0.4602, 0.0009], ["O", 0.6896, 0.7076, 0.6829], ["Al", 0.357, 0.154, 0.7021], ["Al", 0.9112, 0.8866, 0.9358], ["O", 0.9837, 0.1437, 0.7967], ["Al", 0.0495, 0.3377, 0.594], ["Al", 0.6493, 0.744, 0.9126], ["Al", 0.4374, 0.9668, 0.6274], ["O", 0.7739, 0.7921, 0.4926], ["O", 0.122, 0.2816, 0.7438], ["O", 0.3248, 0.5, 0.5658], ["O", 0.8229, 0.5391, 0.9545], ["O", 0.2887, 0.8801, 0.8887], ["Lu", 0.4021, 0.7032, 0.5977], ["O", 0.8137, 0.2296, 0.4916], ["O", 0.9681, 0.9818, 0.4855], ["O", 0.1994, 0.2938, 0.4915], ["Al", 0.5244, 0.2149, 0.6253], ["O", 0.6866, 0.9325, 0.7144], ["Lu", 0.1717, 0.0327, 0.8842], ["O", 0.42, 0.8988, 0.5735], ["O", 0.6826, 0.6148, 0.882], ["Lu", 0.5181, 0.4712, 0.9143], ["Al", 0.0646, 0.9813, 0.5857], ["Lu", 0.5023, 0.3214, 0.8011], ["O", 0.7644, 0.8539, 0.612], ["O", 0.9094, 0.86, 0.6917], ["Al", 0.7242, 0.004, 0.6125], ["Al", 0.826, 0.0009, 0.7], ["Al", 0.9606, 0.2463, 0.7528], ["Lu", 0.2737, 0.5719, 0.7773], ["O", 0.0453, 0.5662, 0.5398], ["O", 0.2439, 0.7254, 0.5556], ["O", 0.9867, 0.8749, 0.7882], ["O", 0.8681, 0.1412, 0.7234], ["O", 0.2482, 0.6739, 0.6345], ["O", 0.1236, 0.5972, 0.45], ["Al", 0.7045, 0.2987, 0.86], ["O", 0.1142, 0.4671, 0.6152], ["O", 0.0079, 0.8388, 0.576], ["O", 0.3019, 0.4947, 0.9421], ["O", 0.9438, 0.3767, 0.7891], ["O", 0.1485, 0.9927, 0.7344], ["Al", 0.8228, 0.7704, 0.6547], ["Lu", 0.7022, 0.5596, 0.7317], ["O", 0.7319, 0.915, 0.8291], ["O", 0.9502, 0.079, 0.5675], ["O", 0.4369, 0.4902, 0.4884], ["O", 0.4275, 0.8565, 0.9764], ["O", 0.3711, 0.584, 0.7196], ["Lu", 0.8449, 0.4904, 0.8927], ["O", 0.349, 0.9991, 0.6811], ["O", 0.9152, 0.3324, 0.9861], ["O", 0.0374, 0.4344, 0.8685], ["Lu", 0.7751, 0.2427, 0.5574], ["Lu", 0.5308, 0.0637, 0.5434], ["Al", 0.0634, 0.5773, 0.8437], ["O", 0.352, 0.174, 0.7583], ["Lu", 0.5025, 0.4303, 0.5523], ["Lu", 0.0602, 0.1603, 0.5154], ["O", 0.791, 0.4528, 0.5581], ["O", 0.4329, 0.3318, 0.877], ["O", 0.858, 0.9895, 0.9717], ["O", 0.7825, 0.8264, 0.9116], ["Lu", 0.8581, 0.9036, 0.5366], ["Al", 0.6173, 0.5763, 0.8325], ["Al", 0.3955, 0.9262, 0.9271], ["O", 0.6157, 0.1044, 0.4638], ["Lu", 0.3367, 0.9228, 0.7708], ["O", 0.3157, 0.3897, 0.7991], ["O", 0.9301, 0.3744, 0.7132], ["O", 0.6602, 0.4238, 0.8261], ["O", 0.0994, 0.1488, 0.9903], ["Al", 0.9867, 0.4926, 0.7509], ["O", 0.8833, 0.6106, 0.7405], ["O", 0.4825, 0.8311, 0.7344], ["O", 0.5712, 0.2465, 0.5453], ["O", 0.7175, 0.0362, 0.5566], ["O", 0.6815, 0.4527, 0.6734], ["O", 0.8092, 0.0729, 0.651], ["O", 0.641, 0.128, 0.9875], ["Lu", 0.2288, 0.5763, 0.5132], ["O", 0.3064, 0.7513, 0.7963], ["O", 0.9339, 0.6516, 0.86], ["O", 0.437, 0.9816, 0.4884], ["O", 0.2184, 0.5884, 0.8554], ["O", 0.118, 0.5449, 0.7138], ["O", 0.1759, 0.0287, 0.548], ["O", 0.5798, 0.6718, 0.9593], ["Al", 0.2297, 0.2588, 0.7832], ["O", 0.1493, 0.0018, 0.6335], ["Al", 0.4028, 0.2111, 0.9136], ["O", 0.9945, 0.9449, 0.8922], ["O", 0.5754, 0.0492, 0.6221], ["O", 0.282, 0.7487, 0.4776], ["Lu", 0.0178, 0.7532, 0.7373], ["O", 0.6185, 0.6195, 0.4589], ["O", 0.0769, 0.5871, 0.788], ["O", 0.9668, 0.2863, 0.6361], ["O", 0.1936, 0.2681, 0.5918], ["O", 0.1985, 0.0059, 0.817], ["O", 0.9784, 0.3209, 0.5458], ["O", 0.4862, 0.8238, 0.6457], ["Al", 0.5767, 0.8245, 0.6905], ["Lu", 0.1115, 0.3641, 0.6811], ["Lu", 0.2881, 0.8886, 0.5241], ["O", 0.558, 0.5812, 0.5909], ["O", 0.1863, 0.7803, 0.7022], ["Lu", 0.0772, 0.6623, 0.5978], ["O", 0.2562, 0.9994, 0.9509], ["O", 0.4709, 0.5715, 0.8545], ["O", 0.8594, 0.2894, 0.8649], ["O", 0.4636, 0.0659, 0.9101], ["Lu", 0.8081, 0.2663, 0.6707], ["O", 0.2895, 0.4498, 0.6642], ["O", 0.9273, 0.4628, 0.4724], ["O", 0.3847, 0.1135, 0.6053], ["Al", 0.9922, 0.2958, 0.8344], ["O", 0.151, 0.2573, 0.8326], ["O", 0.4722, 0.2865, 0.9584], ["O", 0.1151, 0.113, 0.4487], ["O", 0.2344, 0.2075, 0.6721], ["Lu", 0.477, 0.4257, 0.6872], ["O", 0.6772, 0.3746, 0.9082], ["O", 0.6127, 0.1881, 0.838], ["Al", 0.2822, 0.4098, 0.6094], ["Al", 0.196, 0.9353, 0.6853], ["Al", 0.0708, 0.0129, 0.784], ["Lu", 0.63, 0.8568, 0.7765], ["Lu", 0.2382, 0.3873, 0.8746], ["O", 0.489, 0.9471, 0.8101], ["O", 0.8924, 0.6453, 0.6309], ["Lu", 0.3529, 0.7276, 0.8587], ["O", 0.487, 0.2258, 0.6819], ["O", 0.5576, 0.4209, 0.748], ["O", 0.2473, 0.21, 0.9072], ["Lu", 0.8933, 0.8372, 0.8473], ["O", 0.5238, 0.8335, 0.8961], ["O", 0.0006, 0.7724, 0.958], ["O", 0.6477, 0.6656, 0.7883], ["Al", 0.2368, 0.1411, 0.6216], ["Lu", 0.5898, 0.0063, 0.8603], ["Al", 0.9264, 0.466, 0.5272], ["O", 0.6814, 0.2659, 0.6184], ["Lu", 0.7301, 0.5405, 0.6158], ["Al", 0.2468, 0.615, 0.6857], ["O", 0.4412, 0.3512, 0.6128]]}, "structure_after_r2scan": {"lattice_angstrom": [[11.106, 0.0, 0.0], [0.0, 11.106, 0.0], [0.0, 0.0, 31.672]], "sites_fractional": [["Si", 0.0023, 0.0095, 0.4378], ["Ge", 0.209, 0.2434, 0.4393], ["Si", 0.9991, 0.5143, 0.4332], ["Ge", 0.2211, 0.7154, 0.427], ["Si", 0.5021, 0.0175, 0.4424], ["Ge", 0.7252, 0.2189, 0.4422], ["Si", 0.5078, 0.5204, 0.4437], ["Ge", 0.7189, 0.7361, 0.4426], ["Si", 0.1033, 0.3723, 0.391], ["Ge", 0.368, 0.1308, 0.3983], ["Si", 0.1088, 0.8727, 0.3935], ["Ge", 0.3779, 0.6102, 0.3907], ["Si", 0.6133, 0.3721, 0.4005], ["Ge", 0.8657, 0.1175, 0.3937], ["Si", 0.6044, 0.8727, 0.3976], ["Ge", 0.8648, 0.6339, 0.3943], ["Si", 0.9914, 0.2407, 0.3497], ["Ge", 0.2452, 0.999, 0.3528], ["Si", 0.9948, 0.7472, 0.3498], ["Ge", 0.2408, 0.4901, 0.3495], ["Si", 0.4988, 0.2496, 0.3532], ["Ge", 0.737, 0.9907, 0.3518], ["Si", 0.4977, 0.7464, 0.3507], ["Ge", 0.7412, 0.4945, 0.3534], ["Si", 0.1223, 0.125, 0.3068], ["Ge", 0.3778, 0.375, 0.3068], ["Si", 0.1223, 0.625, 0.3068], ["Ge", 0.3778, 0.875, 0.3068], ["Si", 0.6223, 0.125, 0.3068], ["Ge", 0.8778, 0.375, 0.3068], ["Si", 0.6223, 0.625, 0.3068], ["Ge", 0.8778, 0.875, 0.3068], ["Si", 0.0027, 0.0, 0.263], ["Ge", 0.2472, 0.25, 0.263], ["Si", 0.0027, 0.5, 0.263], ["Ge", 0.2472, 0.75, 0.263], ["Si", 0.5027, 0.0, 0.263], ["Ge", 0.7472, 0.25, 0.263], ["Si", 0.5027, 0.5, 0.263], ["Ge", 0.7472, 0.75, 0.263], ["Si", 0.1223, 0.375, 0.2192], ["Ge", 0.3778, 0.125, 0.2192], ["Si", 0.1223, 0.875, 0.2192], ["Ge", 0.3778, 0.625, 0.2192], ["Si", 0.6223, 0.375, 0.2192], ["Ge", 0.8778, 0.125, 0.2192], ["Si", 0.6223, 0.875, 0.2192], ["Ge", 0.8778, 0.625, 0.2192], ["Si", 0.0027, 0.25, 0.1753], ["Ge", 0.2472, 0.0, 0.1753], ["Si", 0.0027, 0.75, 0.1753], ["Ge", 0.2472, 0.5, 0.1753], ["Si", 0.5027, 0.25, 0.1753], ["Ge", 0.7472, 0.0, 0.1753], ["Si", 0.5027, 0.75, 0.1753], ["Ge", 0.7472, 0.5, 0.1753], ["Si", 0.1223, 0.125, 0.1315], ["Ge", 0.3778, 0.375, 0.1315], ["Si", 0.1223, 0.625, 0.1315], ["Ge", 0.3778, 0.875, 0.1315], ["Si", 0.6223, 0.125, 0.1315], ["Ge", 0.8778, 0.375, 0.1315], ["Si", 0.6223, 0.625, 0.1315], ["Ge", 0.8778, 0.875, 0.1315], ["Si", 0.0045, 0.9949, 0.0894], ["Ge", 0.2534, 0.2511, 0.0867], ["Si", 0.0123, 0.4957, 0.0894], ["Ge", 0.2519, 0.7509, 0.0874], ["Si", 0.5031, 0.9963, 0.0864], ["Ge", 0.7439, 0.2546, 0.0902], ["Si", 0.5063, 0.4999, 0.085], ["Ge", 0.7547, 0.7437, 0.0857], ["Si", 0.1396, 0.3888, 0.043], ["Ge", 0.382, 0.1268, 0.0416], ["Si", 0.1251, 0.8758, 0.0433], ["Ge", 0.3823, 0.6293, 0.0417], ["Si", 0.6358, 0.3774, 0.0404], ["Ge", 0.8826, 0.1322, 0.0525], ["Si", 0.6283, 0.8716, 0.0427], ["Ge", 0.9017, 0.6212, 0.0436], ["Si", 0.0083, 0.2537, 0.0105], ["Ge", 0.2099, 0.0398, 0.0003], ["Si", 0.0521, 0.7173, 0.9992], ["Ge", 0.2299, 0.5463, 0.9929], ["Si", 0.5349, 0.2281, 0.0007], ["Ge", 0.747, 0.0252, 0.0071], ["Si", 0.5003, 0.7589, 0.9973], ["Ge", 0.814, 0.4637, 0.9985], ["O", 0.6758, 0.7023, 0.6823], ["Al", 0.3308, 0.1461, 0.6998], ["Al", 0.9012, 0.8819, 0.9339], ["O", 0.9671, 0.1318, 0.7947], ["Al", 0.0338, 0.3167, 0.5919], ["Al", 0.6336, 0.744, 0.9144], ["Al", 0.4246, 0.9653, 0.6278], ["O", 0.7617, 0.7847, 0.4918], ["O", 0.106, 0.2702, 0.7433], ["O", 0.3136, 0.4856, 0.5615], ["O", 0.8143, 0.5417, 0.9514], ["O", 0.2818, 0.8874, 0.8852], ["Lu", 0.4061, 0.7003, 0.5975], ["O", 0.7939, 0.2365, 0.4902], ["O", 0.9482, 0.9752, 0.4828], ["O", 0.1975, 0.2899, 0.4913], ["Al", 0.5039, 0.2189, 0.6265], ["O", 0.6745, 0.9294, 0.7127], ["Lu", 0.1577, 0.0364, 0.8817], ["O", 0.4135, 0.8953, 0.5735], ["O", 0.6361, 0.6111, 0.884], ["Lu", 0.5155, 0.4682, 0.924], ["Al", 0.0561, 0.9585, 0.582], ["Lu", 0.4915, 0.3459, 0.811], ["O", 0.7503, 0.8489, 0.6095], ["O", 0.8948, 0.8516, 0.6879], ["Al", 0.707, 0.9986, 0.6119], ["Al", 0.8145, 0.9945, 0.6973], ["Al", 0.9442, 0.2382, 0.7526], ["Lu", 0.29, 0.5674, 0.7838], ["O", 0.0318, 0.5566, 0.541], ["O", 0.2363, 0.717, 0.5574], ["O", 0.9679, 0.8633, 0.7861], ["O", 0.8557, 0.1331, 0.7214], ["O", 0.2633, 0.6143, 0.6315], ["O", 0.1173, 0.5956, 0.4484], ["Al", 0.696, 0.2952, 0.8638], ["O", 0.1173, 0.4356, 0.6123], ["O", 0.9932, 0.8168, 0.5751], ["O", 0.3085, 0.5049, 0.9459], ["O", 0.9328, 0.369, 0.7892], ["O", 0.1261, 0.9584, 0.7313], ["Al", 0.8062, 0.7609, 0.652], ["Lu", 0.6971, 0.5594, 0.7327], ["O", 0.7203, 0.9201, 0.8299], ["O", 0.939, 0.0552, 0.5646], ["O", 0.4347, 0.4827, 0.4852], ["O", 0.4143, 0.8572, 0.976], ["O", 0.3553, 0.5822, 0.7217], ["Lu", 0.8331, 0.4871, 0.8895], ["O", 0.3312, 0.9919, 0.6772], ["O", 0.9137, 0.3377, 0.9839], ["O", 0.0263, 0.4298, 0.867], ["Lu", 0.7598, 0.2387, 0.5566], ["Lu", 0.5125, 0.0634, 0.5454], ["Al", 0.0558, 0.5718, 0.8416], ["O", 0.3192, 0.1465, 0.7552], ["Lu", 0.4911, 0.423, 0.5509], ["Lu", 0.061, 0.1506, 0.5193], ["O", 0.7746, 0.4456, 0.5549], ["O", 0.4245, 0.3467, 0.8815], ["O", 0.8419, 0.9925, 0.9656], ["O", 0.774, 0.8124, 0.9105], ["Lu", 0.8415, 0.8951, 0.5383], ["Al", 0.6055, 0.5786, 0.8302], ["Al", 0.3819, 0.9296, 0.9271], ["O", 0.6128, 0.1045, 0.4559], ["Lu", 0.3265, 0.928, 0.7727], ["O", 0.2979, 0.3679, 0.8011], ["O", 0.911, 0.3652, 0.7137], ["O", 0.6679, 0.4306, 0.8314], ["O", 0.0943, 0.1528, 0.9883], ["Al", 0.9797, 0.4851, 0.7508], ["O", 0.877, 0.6061, 0.7419], ["O", 0.4701, 0.8317, 0.7352], ["O", 0.5576, 0.2434, 0.5416], ["O", 0.7002, 0.033, 0.5561], ["O", 0.663, 0.4448, 0.6767], ["O", 0.7929, 0.0708, 0.649], ["O", 0.6348, 0.1292, 0.9868], ["Lu", 0.2152, 0.5695, 0.514], ["O", 0.2912, 0.7557, 0.799], ["O", 0.9211, 0.6431, 0.8559], ["O", 0.4371, 0.9779, 0.4867], ["O", 0.2085, 0.5858, 0.8583], ["O", 0.0892, 0.5371, 0.7074], ["O", 0.161, 0.9935, 0.5408], ["O", 0.5706, 0.6755, 0.9621], ["Al", 0.2105, 0.2382, 0.7838], ["O", 0.1416, 0.9785, 0.6291], ["Al", 0.397, 0.2157, 0.9155], ["O", 0.9842, 0.9379, 0.8897], ["O", 0.5604, 0.051, 0.6221], ["O", 0.2836, 0.7334, 0.4772], ["Lu", 0.0099, 0.7473, 0.7335], ["O", 0.6131, 0.6167, 0.4537], ["O", 0.0828, 0.5714, 0.7863], ["O", 0.9311, 0.2984, 0.632], ["O", 0.1374, 0.2032, 0.5819], ["O", 0.1798, 0.0058, 0.8139], ["O", 0.9619, 0.3121, 0.543], ["O", 0.4765, 0.8214, 0.6457], ["Al", 0.5641, 0.8203, 0.6916], ["Lu", 0.0904, 0.3512, 0.6804], ["Lu", 0.2896, 0.873, 0.523], ["O", 0.5526, 0.5773, 0.5883], ["O", 0.1657, 0.7582, 0.6872], ["Lu", 0.063, 0.6481, 0.5992], ["O", 0.2408, 0.9973, 0.949], ["O", 0.4478, 0.5602, 0.8303], ["O", 0.8497, 0.2803, 0.8666], ["O", 0.4552, 0.0693, 0.9125], ["Lu", 0.7862, 0.2628, 0.6718], ["O", 0.2741, 0.4255, 0.6728], ["O", 0.9213, 0.4622, 0.4711], ["O", 0.3695, 0.1132, 0.6028], ["Al", 0.9778, 0.2883, 0.8346], ["O", 0.1328, 0.2409, 0.8347], ["O", 0.4661, 0.289, 0.9605], ["O", 0.1073, 0.1106, 0.4488], ["O", 0.2071, 0.1927, 0.6681], ["Lu", 0.4641, 0.4191, 0.6938], ["O", 0.6696, 0.3697, 0.9119], ["O", 0.5943, 0.1955, 0.8413], ["Al", 0.2809, 0.4463, 0.6159], ["Al", 0.1827, 0.9169, 0.6812], ["Al", 0.0515, 0.9999, 0.7814], ["Lu", 0.6207, 0.8614, 0.7768], ["Lu", 0.2242, 0.3793, 0.8729], ["O", 0.4792, 0.9516, 0.8108], ["O", 0.8749, 0.6326, 0.6288], ["Lu", 0.3433, 0.7271, 0.8602], ["O", 0.463, 0.2213, 0.6822], ["O", 0.5463, 0.4277, 0.7534], ["O", 0.2432, 0.211, 0.9068], ["Lu", 0.8798, 0.8311, 0.8457], ["O", 0.5108, 0.8347, 0.8969], ["O", 0.9945, 0.7744, 0.9579], ["O", 0.6521, 0.6718, 0.7889], ["Al", 0.218, 0.1247, 0.619], ["Lu", 0.5781, 0.0091, 0.8614], ["Al", 0.9126, 0.4573, 0.5262], ["O", 0.6597, 0.2752, 0.6169], ["Lu", 0.7164, 0.5169, 0.6158], ["Al", 0.2311, 0.5963, 0.6871], ["O", 0.4253, 0.3583, 0.6139]]}, "definitions": "The barrier for holes is the channel's valence edge less the insulator's, and that for electrons is the insulator's conduction edge less the channel's. By our own rule, the glass's valence edge passes over one filled level for every 20 anions, which in oxides usually puts it 0.2 to 0.7 eV under the highest, and with nitrogen can put it further. Its conduction edge passes over up to as many empty levels that are spread over fewer than ten atoms.", "run_times": ["r²SCAN and HSE06 on the channel's crystal in our DFT code (8 atoms): 40 s on 16 vCPUs (AMD EPYC).", "melt, quench and vibrations of the glass with PET-MAD, 6 runs (110 atoms): 2,992 to 3,443 s each on 4 vCPUs (AMD EPYC).", "r²SCAN relaxation of the glass in our DFT code, 6 runs (110 atoms): 153 to 963 s each on 16 vCPUs (AMD EPYC, Intel Xeon).", "levels of the glass in our DFT code, once with HSE06 and twice with dielectric-dependent PBE0, 6 runs (110 atoms): 305 to 1,086 s each on 16 vCPUs (AMD EPYC, Intel Xeon).", "melt and quench of the insulator on the channel with PET-MAD, 10 runs (234 atoms): 744 to 1,373 s each on 16 vCPUs (AMD EPYC, Intel Xeon).", "r²SCAN relaxation of the stack in our DFT code, 10 runs (234 atoms): 183 to 507 s each on 16 vCPUs (AMD EPYC, Intel Xeon)."]}